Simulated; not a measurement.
{"formula": "MoS2", "space_group": "P6_3/mmc", "property": "orbital make-up of the electronic states", "method": {"name": "r²SCAN+rVV10, with Löwdin's projections of the states", "program": "our DFT code", "known_error": "In our tests on 61 crystals, our DFT code and VASP agreed within 0.05 eV on a centre and 1 point on a share nine times in ten, but another choice of orbitals often changes a share by 10 to 60% of itself, and typically moves a centre by 0.1 eV, or by 0.3 for an early metal's d and 0.7 for a metal's p."}, "notes": ["Our DFT code projects the states on free atoms' orbitals, made orthogonal by Löwdin's method, and our own script averages over energy, so counts and shares are approximate.", "A shell's centre is the mean energy of the middle 80% of its filled states, over all its element's atoms, and its marks are the means around their 10% and 90% points. Its count includes its share of the bonds, so a formally empty shell has one too.", "Energies are from the valence-band top, and states are counted down to −17 eV. A shell may have gaps between its marks, so its centre is a mean and needn't be a level. Weight in a distant band can pull a mark far out, and the centre too.", "The shares of the highest filled and the lowest empty state are means over any states that are degenerate with them. Those within 0.3 eV can differ, since a flatter band nearby can outweigh that state.", "The rest of the states lies in shells that aren't named, such as most elements' outer s, or in no orbital, as between the atoms. Most metals' empty p shells aren't projected on, so their neighbours' counts and shares take in part of that weight."], "caution": "The crystal's structure or ground state is in some doubt; see the notes after the results.", "values": {"filled_shells": {"Mo 4d": {"electrons_per_atom": 5.1, "centre_eV": -3.7, "lower_mark_eV": null, "upper_mark_eV": -1.2}, "S 3p": {"electrons_per_atom": 4.3, "centre_eV": -3.94, "lower_mark_eV": -6.2, "upper_mark_eV": -1.8}}, "shares_within_0.3_eV_of_the_valence_band_top_percent": {"Mo 4d": 57, "S 3p": 37, "the rest": 6}, "shares_within_0.3_eV_of_the_conduction_band_bottom_percent": {"Mo 4d": 65, "S 3p": 28, "the rest": 7}, "shares_of_the_highest_filled_state_percent": {"Mo 4d": 58, "S 3p": 35, "the rest": 6}, "shares_of_the_lowest_empty_state_percent": {"Mo 4d": 80, "S 3p": 13, "the rest": 7}}, "structure": {"cell": {"a": 3.176, "c": 12.515}, "sites": [["Mo", "2b", 0, 0, 0.25], ["S", "4f", "1/3", "2/3", 0.1258]], "relaxed_in": "r²SCAN+rVV10", "starting_structure": "a calculated one from the Materials Project"}, "ground_state": {"method": "r²SCAN+rVV10", "program": "our DFT code", "energy_above_hull_meV_per_atom": 5, "magnetic_order": "none"}, "notes_on_the_results": {"notes": ["Part of Mo 4d lies far down, among the s bands, which pull its lower mark down to −8.9 eV, so that isn't given as a value.", "The remaining notes are on the crystal's structure and ground state.", "The crystal lies 5 meV per atom above another structure of this formula, a measured one (COD 1531960) in space group P6_3/mmc too but with its atoms arranged differently.", "At its size, the gap in r²SCAN+rVV10 is typically 20 to 40% too narrow, by our tests, and can be under half the real one."]}, "run_times": {"this_property": ["Our DFT code, r²SCAN+rVV10 single point with density of states (6 atoms, 243 k-points, 2,000-point k-mesh for the density of states): 6 s on 16 vCPUs (AMD EPYC)."]}}